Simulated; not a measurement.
{"formula": "In2Ta3Te6", "space_group": "R32", "property": "optical response and colour of a metal", "method": {"name": "r²SCAN+rVV10", "program": "dft", "known_error": "In our tests on 21 metals, its reflectance near 633 nm missed the measured one by 4 percentage points in the median, but by 19 to 28 in copper, TiN and AuAl₂, and in an earlier test by 38 in VN."}, "notes": ["The spectrum is that of independent particles, without local fields or spin–orbit coupling. The free electrons' damping isn't calculated, but taken as 0.1 eV. The transitions between bands are smeared by 0.1 eV, and their lifetimes, which would smooth peaks and dips, are left out.", "A reflectance is a flat surface's at normal incidence, and the colour is that of its mirror reflection in daylight. They and ε are means over polarisations. The film is free-standing and has that mean ε, and the sunlight is AM1.5G. The sphere is far smaller than the wavelength, and a value for a range is a mean over photon energy.", "The lowest plasmon is taken as the first energy at which ε₁ rises through zero with an ε₂ under 2, or under 5 if that zero is sharp. The strongest peak of energy loss can lie far higher. Over 8 eV ε₁ often grazes zero, so the plasmon can be many eV wide, and another zero could have counted. Its energy hasn't been tested against measurement."], "values": {"unscreened_plasma_energy_of_free_electrons_eV": 1.89, "least_unscreened_plasma_energy_over_polarisations_eV": 1.23, "polarisation_of_plasmon_and_onset": "across c", "lowest_plasmon_eV": 17.43, "interband_onset_eV": null, "reflectance_percent": {"450 nm": 41, "550 nm": 40, "633 nm": 41, "650 nm": 41}, "permittivity_at_633_nm": {"ε1": 13, "ε2": 11}, "interband_ε2": {"0.5 eV": 3.5, "0.75 eV": 1.5, "1 eV": 3.5, "1.25 eV": 9.8, "1.5 eV": 9.5, "2 eV": 11, "3 eV": 13, "5 eV": 12}, "colour_CIELAB": {"L*": 70, "a*": 0, "b*": -1, "C*": 1}, "sunlight_absorbed_by_an_opaque_piece_percent": 60, "daylight_through_a_10_nm_film_percent": 33, "width_of_hyperbolic_range_eV": 0.0, "absorption_of_a_small_sphere_in_water_um2_per_um3": {"400 to 700 nm": 9.3, "700 to 1350 nm": 2.8}, "mean_interband_ε2_from_800_to_2500_nm": 5.6}, "structure": {"cell": {"a": 6.435, "c": 25.932}, "sites": [["In", "6c", 0, 0, 0.1665], ["Ta", "3a", 0, 0, 0], ["Ta", "6c", 0, 0, 0.3331], ["Te", "18f", -0.0002, 0.3312, 0.4022]], "relaxed_in": "r²SCAN+rVV10", "starting_structure": "a guess, made by putting other elements into another crystal's structure, and relaxing or resizing it with learned potentials"}, "ground_state": {"method": "r²SCAN+rVV10", "program": "dft", "energy_above_hull_meV_per_atom": 94, "magnetic_order": "none"}, "notes_on_the_results": {"notes": ["The free electrons' plasma energy is 1.89 eV (2.1 across c and 1.2 along c). The plasmon is given for light polarised across c, where the crystal conducts best. That polarisation's ε₁ first rises through zero at 0.55 eV, but with an ε₂ of 6.0 that is too damped to count as a plasmon. The lowest zero that is sharp, or has little loss, is the plasmon at 17.43 eV. By axis, the lowest plasmons are: none under 8 eV (a zero at 0.55 eV is too damped) across c and 0.56 eV along c.", "Up to 8 eV, the mean ε₂ of the transitions between bands has local peaks of 14 at 2.6 eV and 19 at 4.1 eV. For light polarised across c, the ε₂ of the transitions between bands is already over 1 at 0.3 eV, the lowest energy that is looked at, so no onset is given. A clear window, in which it stays under 1 just above the plasmon, is looked for only where the plasmon lies under 5 eV.", "At 633 nm, depending on the polarisation, it reflects 40% across c and 43% along c, a contrast of 3 points.", "Between 0.5 and 5 eV, a small sphere of it in water absorbs with its most prominent peak at 0.52 eV, where its cross-section for each volume is 9.7 μm² per μm³ and ε is −3.0 + 4.1i for the polarisation that absorbs most. By 5 eV that cross-section has risen further, to 46. The sphere's plasmon needs ε₁ near −3.5 and a small ε₂.", "From 4.23 eV to 4.54 eV, ε₁ is negative for one polarisation and positive for another. But to count as hyperbolic it has to be larger in size than ε₂ in both, and no such range is 0.05 eV wide. Within that stretch it comes nearest at 4.37 eV, where ε is −1.5 + 14i across c and 2.1 + 19i along c."]}, "run_times": {"this_property": ["r²SCAN+rVV10 single point with independent-particle optics (11 atoms, 196 k-points, 181 bands, k·p interpolation between the k-points): 4.0 min on 4 vCPUs (Intel Xeon)."]}}